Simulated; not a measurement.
{"formula": "Sr3BiGaO6", "space_group": "P2_1/c", "property": "effective masses", "method": {"name": "r²SCAN without spin–orbit coupling or phonons, as the bare bands' conductivity masses, averaged over each edge's carriers at 300 K", "program": "The DFT code and BoltzTraP2 26.3.1", "known_error": "Without spin–orbit coupling, masses in compounds of Tl, Pb, Bi, Po or At can be far off, and in our tests on two lead chalcogenides were about four times the measured ones or more."}, "notes": ["A carrier's mass is the harmonic mean over directions.", "The distance to the next band is the least at one k-point, among the states within 0.1 eV of the edge.", "Spin–orbit coupling on its heavy atoms can change the masses markedly.", "Values are capped at 50 mₑ. A heavier mass is only rough, and the interpolation's noise can make it far too light.", "Coordinates of k are in the reciprocal axes of the conventional cell.", "The remaining notes are on the crystal's structure and ground state.", "With spin–orbit coupling a gap in r²SCAN is usually too narrow, so it needn't be nearer the real one than the gap without."], "caution": "Some of these results are doubtful; see the notes after them.", "structure": {"cell": {"a": 5.327, "b": 23.717, "c": 7.536, "beta": 134.71}, "sites": [["Sr", "4e", 0.233, 0.1736, 0.2284], ["Sr", "4e", 0.236, 0.1744, 0.7297], ["Sr", "4e", 0.2543, 0.5574, 0.2625], ["Bi", "4e", 0.2573, 0.559, 0.7443], ["Ga", "4e", 0.2659, 0.7395, 0.2699], ["O", "4e", 0.1542, 0.063, 0.1478], ["O", "4e", 0.2333, 0.2492, 0.9795], ["O", "4e", 0.2621, 0.6571, 0.2655], ["O", "4e", 0.2662, 0.7494, 0.5202], ["O", "4e", 0.2817, 0.6462, 0.782], ["O", "4e", 0.3297, 0.052, 0.7435]], "relaxed_in": "r²SCAN", "starting_structure": "a guess, made by putting other elements into another crystal's structure, and relaxing or resizing it with learned potentials"}, "values": {"electron_mass_mₑ": 0.99, "electron_masses_by_direction_mₑ": {"at 2° from a": 0.35, "at 2° from the normal to the ab plane": 6.2, "along b": "over 50"}, "electron_density_of_states_mass_mₑ": 3.6, "effective_density_of_conduction_states_at_300_K_per_cm3": 1.7e+20, "conduction_bottom_at": "zone-boundary point k = (0.5, 0, 0)", "distance_to_the_next_conduction_band_eV": 0.0, "hole_mass_mₑ": 1.5, "hole_masses_by_direction_mₑ": {"along a": 0.81, "normal to the ab plane": 1.2, "along b": "over 50"}, "hole_density_of_states_mass_mₑ": 2.3, "effective_density_of_valence_states_at_300_K_per_cm3": 8.5e+19, "valence_top_at": "zone-boundary point k = (0, 0.5, 0)", "distance_to_the_next_valence_band_eV": 0.0}, "ground_state": {"method": "r²SCAN", "program": "dft", "energy_above_hull_meV_per_atom": 0, "magnetic_order": "none"}, "notes_on_the_results": {"notes": ["Electrons, whose edge lies at the zone-boundary point k = (0.5, 0, 0): 0.35 mₑ at 2° from a, 6.21 at 2° from the normal to the ab plane and 4700 along b, with a harmonic mean of 0.99. Their density-of-states mass, with all bands and valleys, is 3.62 mₑ. Two bands meet at the edge, to within 5 meV.", "Holes, whose edge lies at the zone-boundary point k = (0, 0.5, 0): 0.81 mₑ along a, 1.20 normal to the ab plane and over 25000 along b, with a harmonic mean of 1.46. Their density-of-states mass, with all bands and valleys, is 2.25 mₑ. Two bands meet at the edge, to within 5 meV.", "With spin–orbit coupling the valence top is at Γ, so the holes' masses may differ from these.", "The remaining notes are on the crystal's structure and ground state.", "The ground state's band edges weren't searched for again with spin–orbit coupling, so its gap with that may be too wide.", "Without spin–orbit coupling, a wide gap in r²SCAN of an oxide of Bi is typically within about 10% of the measured edge of absorption."]}, "run_times": {"this_property": ["r²SCAN single point with band energies, 6 runs (44 atoms, 18 k-points): from 34 s (bands at 42 k-points) to 3.2 min (bands at 240 k-points) on 16 vCPUs (AMD EPYC), summing to 11 min.", "BoltzTraP2, band interpolation and Boltzmann transport (44 atoms, 10 bands, 554 irreducible k-points): 10 s on 4 vCPUs (Intel Xeon).", "Together these used 2.9 vCPU-hours."]}}